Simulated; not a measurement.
{"formula": "SrMgSn2Se4", "space_group": "P2/m", "property": "spin–orbit splittings at the band edges", "method": {"name": "r²SCAN with spin–orbit coupling", "program": "dft", "known_error": "In our tests on 11 semiconductors with no atom heavier than tellurium, r²SCAN's split-off energies were typically 5% under the measured ones (in Carrier and Wei, arXiv:cond-mat/0403409), while its gaps are usually too narrow, and its spin splittings have had only one test against measurement (Sakano et al., arXiv:1205.3005)."}, "notes": ["The bands, and so the gap, were made self-consistent with spin–orbit coupling, with no atom moved.", "The crystal has an inversion, which with time reversal keeps every level twofold, so no band's spins are split.", "Coordinates of k are in the reciprocal axes of the conventional cell."], "caution": "The crystal's structure or ground state is in some doubt; see the notes after the results.", "structure": {"cell": {"a": 7.307, "b": 4.207, "c": 7.332, "beta": 109.23}, "sites": [["Sr", "1a", 0, 0, 0], ["Mg", "1e", 0.5, 0.5, 0], ["Sn", "1f", 0, 0.5, 0.5], ["Sn", "1g", 0.5, 0, 0.5], ["Se", "2m", 0.2714, 0, 0.7658], ["Se", "2n", 0.2652, 0.5, 0.2439]], "relaxed_in": "r²SCAN+rVV10", "starting_structure": "a calculated one from the Alexandria database"}, "values": {"r²SCAN_gap_without_the_coupling_eV": 0.59, "r²SCAN_gap_with_the_coupling_eV": 0.56, "valence_top_at": "zone-boundary point k = (0, 0, 0.5)", "conduction_bottom_at": "zone-boundary point k = (0.5, 0.5, 0)", "valence_spin_splitting_meV": 0, "valence_spin_splitting_coefficient_α_eV_Å": 0, "conduction_spin_splitting_meV": 0, "conduction_spin_splitting_coefficient_α_eV_Å": 0}, "ground_state": {"method": "r²SCAN+rVV10", "program": "dft", "energy_above_hull_meV_per_atom": 119, "magnetic_order": "none"}, "notes_on_the_results": {"notes": ["Without the coupling, neither edge is a threefold level that lies clear of the other bands, so no split-off energy is given.", "The remaining notes are on the crystal's structure and ground state.", "At its size, the gap in r²SCAN+rVV10 is typically 20 to 40% too narrow, by our tests, and can be under half the real one."]}, "run_times": {"this_property": ["r²SCAN single point, 2 runs (8 atoms): 6 s (48 k-points) and 18 s (200 k-points) on 4 vCPUs.", "r²SCAN single point with band energies (8 atoms, 120 k-points, bands at 184 k-points): 7 s on 16 vCPUs (AMD EPYC).", "r²SCAN single point with band energies (8 atoms, 120 k-points, bands at 35 k-points): 10 s on 4 vCPUs (AMD EPYC).", "r²SCAN+SOC single point with band energies (8 atoms, 80 k-points, with a search for the band edges over many further k-points): 13 s on 16 vCPUs (AMD EPYC).", "Together these used 7.6 vCPU-minutes."]}}